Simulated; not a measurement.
{"material": "amorphous Hf₇₇La₁₈Ba₅ oxide", "nominal_atomic_percent": {"Ba": 1.75, "Hf": 26.92, "La": 6.29, "O": 65.03}, "how_its_cells_were_made": "The learned potential PET-MAD-S 1.6 cooled 6 melts of about 100 atoms (starting temperature 4100 to 4500 K) at 91 to 99 K/ps, with its pressure corrected to DFT's, to 45% of their starting temperature, and then to 300 K in a few ps. VASP, in r²SCAN+rVV10 without spin, then relaxed each glass's atoms and volume at 0 K. Springs kept the hot anions from pairing. So fast a quench leaves more disorder than a real glass has, and the composition may really crystallise or unmix.", "cell": "Number 4 of 6. One cell's values scatter about the glass's.", "atoms_in_the_cell": {"Ba": 1, "Hf": 27, "La": 6, "O": 64}, "structure": {"method": "A learned potential's quench, last relaxed in r²SCAN+rVV10 by our DFT code.", "cubic_cell_side_angstrom": 10.902, "positions_angstrom": {"Ba": [[4.77, 7.72, 1.56]], "Hf": [[4.68, 0.4, 2.66], [6.47, 5.88, 4.65], [1.55, 9.63, 2.58], [7.51, 4.3, 2.05], [2.22, 2.18, 4.31], [1.8, 6.04, 3.02], [8.72, 6.42, 6.76], [2.98, 0.19, 10.69], [5.78, 2.17, 10.61], [9.36, 3.59, 5.09], [1.07, 7.8, 5.51], [4.06, 8.97, 5.01], [9.71, 9.81, 7.48], [0.12, 1.68, 8.48], [0.47, 5.16, 7.8], [5.36, 2.73, 4.89], [10.51, 0.45, 4.7], [7.49, 1.91, 7.63], [10.46, 9.48, 10.78], [8.01, 0.46, 1.99], [1.12, 6.67, 0.06], [2.49, 3.51, 9.46], [8.66, 3.3, 10.04], [8.44, 6.87, 9.95], [3.67, 3.63, 1.61], [2.77, 8.04, 8.6], [3.65, 5.74, 6.39]], "La": [[5.34, 5.64, 9.28], [7.04, 10.4, 5.18], [6.9, 9.97, 9.76], [0.05, 2.89, 1.79], [3.76, 0.51, 7.26], [9.1, 7.76, 2.89]], "O": [[7.34, 6.56, 8.18], [7.92, 9.71, 3.02], [5.8, 3.56, 1.32], [2.15, 1.43, 9.18], [0.68, 9.64, 4.51], [6.2, 0.37, 0.96], [9.98, 7.41, 0.33], [5.14, 4.58, 5.72], [8.94, 8.71, 9.12], [7.61, 1.44, 9.73], [4.29, 3.73, 10.38], [3.53, 9.73, 9.34], [1.15, 3.31, 7.77], [2.55, 8.14, 3.87], [4.36, 7.08, 7.7], [8.69, 10.34, 0.4], [3.63, 5.54, 2.15], [10.27, 7.93, 6.74], [0.95, 8.26, 9.61], [6.6, 3.92, 3.82], [1.24, 5.07, 9.7], [9.3, 2.78, 8.06], [9.24, 10.03, 5.5], [1.72, 6.65, 7.34], [2.53, 8.98, 6.56], [5.29, 9.49, 3.51], [6.38, 1.17, 3.59], [10.59, 9.34, 1.98], [2.17, 5.89, 5.06], [2.05, 3.15, 0.53], [5.87, 1.6, 6.46], [8.14, 5.06, 0.11], [3.43, 10.04, 1.57], [10.48, 10.77, 9.16], [1.86, 7.68, 1.6], [10.53, 2.63, 10.29], [7.06, 6.23, 2.7], [4.04, 1.54, 0.91], [9.66, 5.7, 8.67], [5.17, 9.77, 6.47], [1.19, 10.62, 0.46], [4.92, 0.98, 9.29], [7.89, 10.79, 7.65], [3.45, 0.13, 4.41], [9.45, 1.22, 3.16], [0.11, 6.98, 3.92], [6.74, 3.51, 9.01], [4.09, 2.41, 3.28], [3.19, 6.85, 10.18], [3.55, 4.54, 8.02], [1.23, 0.84, 3.12], [7.83, 4.83, 5.89], [0.25, 2.5, 4.95], [4.83, 7.03, 5.0], [0.11, 0.48, 6.79], [8.3, 2.6, 1.06], [9.25, 4.16, 3.2], [0.59, 5.36, 1.54], [1.98, 3.79, 3.14], [8.42, 1.94, 5.73], [10.3, 5.12, 6.1], [7.79, 7.35, 5.2], [6.69, 7.65, 10.58], [3.44, 2.47, 5.84]]}}, "density": {"method": "The volume that VASP's r²SCAN+rVV10 gave after the learned potential's quench.", "known_error": "It was 4% from the measured density (root mean square) in 45 oxide glasses and dense films.", "g_per_cm3": 8.73}, "thermal_conductivity": {"method": "Calculated by the harmonic theory of Allen and Feldman, in r²SCAN+rVV10 without spin, by our plane-wave PAW DFT code. That relaxed the cell's atoms again at its volume, to 0.003 eV/Å, and found its force constants by perturbation theory, at 500 eV and Γ. They were interpolated to 4×4×4 wavevectors, with the long-ranged forces of the Born charges. A mode's diffusivity sums its couplings to the others by the heat flux, and we gave that sum's delta function a Gaussian's standard deviation of 1.1 meV, which is four spacings of the lower half of the modes. The modes have Bose–Einstein statistics, and the structure is frozen at every temperature. Anharmonicity, the long free paths of sound waves, any electrons' heat and a film's interfaces are left out.", "known_error": "It usually reads low, and it failed its check on films. For about 55 bulk oxide glasses at room temperature, it gave a median 0.8 of the measured value, and 0.65 to 1.1 for eight in ten. About a quarter of those were measured as diffusivities, which we multiplied by our own heat capacities. For 19 oxide and nitride films the median was 0.8 too, but that range was 0.5 to 1.6, and it predicted the changes between one laboratory's films no better than assuming none. In–Zn and In–Ga–Zn oxides read 0.45 to 0.75, and no oxide of Hf or Zr could be checked. Other temperatures are nearly unchecked, and the cold values can be much lower still, as Si₃N₄'s was at 100 K.", "at_300_k_w_per_m_k": 0.787, "along_x_y_and_z_at_300_k_w_per_m_k": [0.754, 0.749, 0.858], "by_temperature_w_per_m_k": {"100 K": 0.403, "150 K": 0.546, "200 K": 0.654, "250 K": 0.732, "300 K": 0.787, "400 K": 0.856, "500 K": 0.893, "600 K": 0.916}}, "dielectric_response": {"method": "Perturbation theory in r²SCAN+rVV10 by our DFT code, on a shifted 2×2×2 mesh, with the ions' part from the harmonic modes at Γ. One soft mode can dominate that part in a cell.", "known_error": "These weren't themselves checked against measurements. In 356 oxide cells both constants were a median 2% above those of a method in VASP, whose static constant erred by about 25% against measured oxides. That one was 1.6 to 1.8 times too high for five of nine films with much La or Zr, and only 0.4 to 0.6 of the four highest measured constants, those of Nb₂O₅, SrTa₂O₆, LaLuO₃ and a bismuth borate.", "electronic_dielectric_constant": 4.29, "static_dielectric_constant": 19.9, "mean_born_charges_e": {"Ba": 2.87, "Hf": 4.88, "La": 4.27, "O": -2.5}}, "run_times": ["r²SCAN+rVV10 relaxation, perturbation theory with a field and Allen–Feldman sums in our DFT code (98 atoms): 880 s on 16 vCPUs (AMD EPYC)."]}